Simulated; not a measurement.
{"formula": "Fe4NiRh", "space_group": "C2/m", "property": "magnetocrystalline anisotropy and orbital moments", "method": {"name": "r²SCAN with spin–orbit coupling, in the projected form, by second variation, summed by tetrahedra, without the spins' canting", "program": "dft", "known_error": "On 20 ferromagnetic metals in our tests, given their measured structures and orders, it had the measured easy direction for 16 and the anisotropy constant within a factor of two for 10, but another order can reverse its sign. r²SCAN has no unique form for spins that can tilt. On 60 random magnets with small cells, in the DFT code but with smearing, older PAW data and coarser k-meshes, the spin–orbit part in its multicollinear form, which we trust less, differed from the projected form's by a median of 21%, and had the other sign for 6."}, "notes": ["These values belong to the calculated collinear order, which may well not be the real one, and another order would have others.", "The anisotropy field is 2K/M, the magnetic hardness is √(K/μ₀M²), and the bound on the energy product is for a coercivity as large as that field.", "The anisotropy is for 0 K, and includes the dipolar energy. We haven't tested the orbital moments against measurements.", "An element's sites are numbered as they come in the structure.", "The remaining notes are on the crystal's structure and ground state.", "r²SCAN puts the magnetic metals Cr, Fe and Co too low in energy beside many of their compounds, so one that has been made can seem unstable, most of all where that element is among its competing phases.", "r²SCAN can give a metal moments that are too large, or that the real one lacks, and can choose the wrong order."], "caution": "The crystal's structure or ground state is in some doubt; see the notes after the results.", "values": {"anisotropy_constant_MJ_per_m3": 0.34, "anisotropy_energy_meV_per_magnetic_atom": 0.031, "easy_axis": "[0.35 0 1]", "hard_axis": "b", "direction_is_clear_of_the_k_point_error": true, "anisotropy_field_T": 0.4, "magnetic_hardness_parameter": 0.3, "bound_on_the_energy_product_kJ_per_m3": 555, "spin_magnetisation_T": 2.15, "orbital_moments_μB": {"spins along [0.35 0 1]": {"Fe1": 0.057, "Fe2": 0.052, "Ni": 0.059, "Rh": 0.058}, "spins along [1 0 −0.57]": {"Fe1": 0.054, "Fe2": 0.057, "Ni": 0.06, "Rh": 0.055}}}, "structure": {"cell": {"a": 9.329, "b": 2.933, "c": 5.63, "beta": 107.31}, "sites": [["Fe", "4i", 0.33, 0, 0.6726], ["Fe", "4i", 0.3321, 0, 0.1594], ["Ni", "2a", 0, 0, 0], ["Rh", "2c", 0, 0, 0.5]], "relaxed_in": "r²SCAN", "starting_structure": "a calculated one from the Alexandria database"}, "ground_state": {"method": "r²SCAN", "program": "dft", "energy_above_hull_meV_per_atom": 46, "magnetic_order": "ferromagnetic"}, "notes_on_the_results": {"notes": ["Spin–orbit coupling is added to the collinear state by second variation. In r²SCAN the spin moments within atomic spheres are Fe1 3.08, Fe2 3.04, Ni 0.95, Rh 0.97 μB. The magnetic atoms are taken to be those of Fe1, Fe2 and Ni.", "The easiest direction is [0.35 0 1]. Spins along [1 0 −0.57] cost 0.0313 meV per magnetic atom more, and along b, the hardest, 0.0379. The barrier between the first two is K = 0.340 MJ/m³, to within about 0.022 from the k-points and how they are summed.", "In meV per magnetic atom, the energy along [1 0 −0.57] less that along [0.35 0 1] is made of +0.0262 from spin–orbit coupling in second variation with smearing, +0.0007 from removing the smearing and +0.0043 from the dipolar fields between the atoms (without a sample's shape). Half the change in each element's spin–orbit energy is Fe +0.0107, Ni +0.0081, Rh +0.0062. That splits what two elements cause together equally between them, and would add up to the first part if second order were exact.", "Orbital moments are means over a site's atoms, projected on orthogonalised (Löwdin) atomic orbitals, in second variation, and positive where parallel to the atom's spin.", "The dipolar part is summed over the spin density of the run without spin–orbit coupling. It leaves out each atom's field on itself, taking an atom to be all the points that lie nearest to it. With touching spheres as the atoms, it would be +0.0041 meV per magnetic atom, in place of +0.0043.", "In its projected form, r²SCAN sees the spin density only along the direction that is being tested, so a tilt of the spins away from that direction has no exchange field. Symmetry lets the spins cant when they lie along some of these directions. The projected form leaves out the energy of that canting, which can exceed the whole anisotropy, and reverse its sign.", "The finest k-mesh has 4,704 points. The directions' energies are summed on it by tetrahedra, which have no smearing but converge more slowly with the k-mesh. The density, the spin and orbital moments and the elements' shares have a Gaussian smearing of 0.1 eV. The PAW data and the cutoff, of 561 eV, are the defaults of the DFT code.", "The remaining notes are on the crystal's structure and ground state.", "The ground state leaves out spin–orbit coupling, which is strong on Rh, and can change or remove the moments, and with them the order and any gap."]}, "run_times": {"this_property": ["r²SCAN single point (6 atoms, 588 k-points, spin-polarised): 24 s on 4 vCPUs (Intel Xeon).", "NumPy and SciPy, dipolar sum over the spin density: 2 s on 4 vCPUs (Intel Xeon).", "r²SCAN single point with force-theorem magnetic anisotropy, continued from the converged state (6 atoms, 588 k-points, 4,704-point k-mesh for the non-self-consistent bands, spin-polarised): 5.3 min on 4 vCPUs (Intel Xeon).", "Together these used 23 vCPU-minutes."]}}